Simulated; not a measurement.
{"formula": "K3Sc2InO6", "space_group": "C2/m", "property": "relaxed structure and formation energy", "method": {"name": "r²SCAN", "program": "dft", "known_error": "On oxides and halides in our tests, it missed measured formation enthalpies by 0.07 eV per atom and volumes by 1% on average. Its competing phases and elements may have used any of our builds. Put on one zero, their energies agreed within 0.13 meV per atom in nine of ten, but about one magnetic run in fifty ended in another state."}, "notes": ["A learned potential took the relaxation's first steps, and DFT finished it. No distortion of lower symmetry was looked for, except any that an order of spins or orbitals brings, so the crystal may be unstable against one.", "The hull is built from a list of measured and predicted phases of these elements, in the same method. Most of those were relaxed by a learned potential and then loosely by DFT, which in a few left the potential's cell as it was.", "In our tests the cohesive energies of 22 transition metals missed by 0.4 eV per atom on average, and a compound carries its elements' errors in proportion.", "A label such as K1 counts that element's sites, in the structure's order.", "The formation energy is relative to bcc K, hcp Sc (ferromagnetic in r²SCAN, unlike the real metal; the moments lower that metal by about 40 meV per Sc atom), tetragonal In and O₂ molecules.", "Our list of phases has no other structure of this formula, so none was compared.", "The gap in r²SCAN is typically 20 to 30% too narrow, by our tests."], "structure": {"cell": {"a": 5.619, "b": 9.731, "c": 6.4, "beta": 107.01}, "sites": [["K", "2a", 0, 0, 0], ["K", "4g", 0, 0.3346, 0], ["Sc", "4h", 0, 0.1668, 0.5], ["In", "2d", 0, 0.5, 0.5], ["O", "4i", 0.2181, 0, 0.6811], ["O", "8j", 0.2316, 0.3288, 0.6815]], "relaxed_in": "r²SCAN", "before_relaxation": {"source": "a calculated one from the Alexandria database", "space_group": "C2/m", "cell": {"a": 5.688, "b": 9.851, "c": 6.465, "beta": 107.05}, "sites": [["K", "2a", 0, 0, 0], ["K", "4g", 0, 0.3345, 0], ["Sc", "4h", 0, 0.1667, 0.5], ["In", "2d", 0, 0.5, 0.5], ["O", "4i", 0.2168, 0, 0.6813], ["O", "8j", 0.2324, 0.3281, 0.6815]]}}, "values": {"formation_energy_eV_per_atom": -2.602, "energy_above_hull_meV_per_atom": 20, "cohesive_energy_eV_per_atom": 5.11, "band_gap_eV": 4.24, "gap_is_direct": false, "least_direct_gap_eV": 4.33, "density_g_per_cm3": 4.15, "volume_Å3_per_atom": 13.94, "magnetic_order": "none", "dimensions_of_bonding": 3, "is_polar": false, "nearest_neighbours_Å": {"Sc–O": 2.16, "In–O": 2.22, "K–O": 2.67}, "neighbours": {"K1": "6 O (2 at 2.67 and 4 at 2.72 Å)", "K2": "6 O (2 at 2.68 and 4 at 2.72 Å)", "Sc": "6 O at 2.16 Å [ScO₆ octahedron, angles 82 to 96°]", "In": "6 O at 2.22 Å [InO₆ octahedron, angles 83 to 97°]", "O1": "2 Sc at 2.16 Å, 1 In at 2.22 Å and 3 K (1 at 2.67 and 2 at 2.72 Å)", "O2": "2 Sc at 2.16 Å, 1 In at 2.22 Å and 3 K (1 at 2.68 and 2 at 2.72 Å)"}, "shortest_distances_of_other_pairs_Å": {"K–K": 3.22, "Sc–In": 3.24, "Sc–Sc": 3.24, "K–In": 3.58, "K–Sc": 3.59}, "lowest_mixture_of_other_formulas": [{"formula": "KScO2", "space_group": "R-3m", "share_of_atoms": 0.667, "formation_energy_eV_per_atom": -3.025, "structure_is_from": "the Materials Project"}, {"formula": "KInO2", "space_group": "R-3m", "share_of_atoms": 0.333, "formation_energy_eV_per_atom": -1.816, "structure_is_from": "the Materials Project"}], "energy_above_that_mixture_meV_per_atom": 20}, "notes_on_the_results": {"notes": ["Through its 6 O, Sc shares edges with 3 Sc and 3 In. Through its 6 O, In shares edges with 6 Sc. That count leaves out K.", "No moments survive from a start with parallel spins.", "The band gap is indirect, from the zone-boundary point k = (0, 1, 0.5) to Γ. The least direct gap lies at Γ. Here k is in the reciprocal axes of the conventional cell."]}, "run_times": {"relaxation_and_ground_state": ["The learned potential PET-MAD, first guess at the structure, which DFT may not use (12 atoms): 13 s on 4 vCPUs (AMD EPYC).", "r²SCAN single point, 2 runs (12 atoms): 31 s (63 k-points, spin-polarised) and 39 s (240 k-points) on 4 vCPUs (Intel Xeon).", "r²SCAN relaxation (12 atoms, 63 k-points, 4 steps): 21 s on 4 vCPUs (Intel Xeon).", "r²SCAN single point with band energies (12 atoms, 63 k-points, bands at 135 k-points): 8 s on 16 vCPUs (Intel Xeon).", "r²SCAN single point with band energies (12 atoms, 63 k-points, bands at 20 k-points): 16 s on 4 vCPUs (Intel Xeon).", "Together these used 10 vCPU-minutes."]}}